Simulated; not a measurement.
{"formula": "NdB6", "space_group": "Pm-3m", "property": "Bader charges", "method": {"name": "r²SCAN, with Bader's analysis of the density", "program": "our DFT code", "known_error": "In our tests on ten compounds of lanthanides with 4f in the core, our DFT code's charge on the lanthanide was 0.03 to 0.08 e higher than VASP's, and no other element's differed by more."}, "notes": ["A Bader charge is not an oxidation state: in a salt it's usually smaller, and in an alloy it also counts how the atoms share the space.", "Our own script averages the atoms' charges, and gives any maximum of the density on a bond between two like atoms of a non-metal or metalloid to those atoms.", "Electrons between the atoms, as in an electride, count as an atom's unless the density has a maximum there.", "The remaining notes are on the crystal's structure and ground state.", "Nd is calculated as trivalent, with its 4f electrons held in the core, so their moment and levels are left out. Its PAW file is pslibrary's, regenerated with an added f projector that was set by agreement with VASP."], "values": {"mean_charges_e": {"Nd": 1.83, "B": -0.3}, "mean_basin_volumes_Å3": {"Nd": 18.3, "B": 8.7}}, "structure": {"cell": {"a": 4.129}, "sites": [["Nd", "1a", 0, 0, 0], ["B", "6f", 0.1998, 0.5, 0.5]], "relaxed_in": "r²SCAN", "starting_structure": "a measured one from the Crystallography Open Database"}, "ground_state": {"method": "r²SCAN", "program": "our DFT code", "energy_above_hull_meV_per_atom": 0, "magnetic_order_without_4f_moments": "none"}, "run_times": {"this_property": ["Our DFT code, r²SCAN single point with Bader charges (7 atoms, 1,372 k-points): 9 s on 4 vCPUs (AMD EPYC)."]}}